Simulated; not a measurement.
{"formula": "La3Se4", "space_group": "I-43d", "property": "the elastic constants, and the bulk, shear and Young's moduli, in a hybrid", "method": {"name": "small strains in a hybrid, starting from the crystal as relaxed in B3LYP", "program": "dft", "run_in": "B3LYP", "as_run": ["There are no elastic constants in B3LYP. A strained cell's energy doesn't fit a stress that is linear in the strain, as happens near an instability. That was in r²SCAN at the hybrid's lattice, where the cells are first relaxed, so none was run in the hybrid."], "in_general": "The crystal is strained slightly along each independent direction, in the hybrid that relaxed it and its own magnetic order. Each cell's atoms are relaxed on a coarse k-mesh, and r²SCAN's change of stress on a fine one corrects for that, except in a magnetic or correlated insulator, or where a strain nearly closes r²SCAN's gap. The moduli are Hill's means at 0 K. The DFT code relaxes the crystal and each strained cell's atoms, and gives the stresses. Our own scripts combine them and fit the constants."}, "structure": {"cell": {"a": 9.236}, "sites": [["La", "12a", 0.375, 0, 0.25], ["Se", "16c", 0.072, 0.072, 0.072]], "relaxed_in": "B3LYP", "starting_structure": "a measured one from the Crystallography Open Database"}, "values": {"bulk_modulus_in_GPa": null, "shear_modulus_in_GPa": null, "Young's_modulus_in_GPa": null}, "notes_on_the_results": {"notes": ["There are no elastic constants in B3LYP. A strained cell's energy doesn't fit a stress that is linear in the strain, as happens near an instability. That was in r²SCAN at the hybrid's lattice, where the cells are first relaxed, so none was run in the hybrid."]}, "run_times": {"this_calculation": ["r²SCAN relaxation in a fixed cell for the elastic constants, 3 runs (14 atoms, 8×8×8 k-mesh): from 45 s (3 steps) to 7.1 min (8 steps) on 16 vCPUs, summing to 11 min."]}}